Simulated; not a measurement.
{"series": "Ions by the loss of Cp from MCp(OMe)2, in the gas", "what_changes": "the central atom, M", "about": "These values are gathered from the members' own records, and the series may have further members that aren't given here. A pair of members is compared in the methods that have both. The methods disagree on it if two put it in opposite orders, each by more than any stated margin, and it's otherwise too close to tell if one is within that margin. Signs are counted likewise. A percentage is null where the mean size is within the margin. Agreement between methods doesn't show that they're right.", "quantities": [{"quantity": "the threshold at 0 K of dissociative attachment, with the electron on what is lost, in eV", "methods_and_checks": ["A threshold is the least energy that an electron has to bring for the parts at rest, with no barrier or resonance calculated, and a negative one means that the step gives out energy. Single points in PySCF, in a triple-zeta basis with diffuse functions (quadruple zeta for CCSD(T)), on ωB97X-D3(BJ) structures, with a shared spin–orbit shift and, unless the value is vertical, zero-point energy. A member may never have been made. Each ion has the lowest form that any start reached. Other isomers weren't searched for, and may lie lower. Thresholds of attachment aren't checked against measurements."], "members": [{"member": "e⁻ + TiCp(OMe)2 → Ti(OMe)2 + Cp⁻", "ωB97M-V": 2.24, "PBE0-D3(BJ)": 2.24, "r²SCAN-D4": 2.31, "B2GP-PLYP-D3(BJ)": 2.25}, {"member": "e⁻ + HfCp(OMe)2 → Hf(OMe)2 + Cp⁻", "ωB97M-V": 2.3, "PBE0-D3(BJ)": 2.52, "r²SCAN-D4": 2.82, "B2GP-PLYP-D3(BJ)": 2.39}, {"member": "e⁻ + MoCp(OMe)2 → Mo(OMe)2 + Cp⁻", "note": "The methods disagree on the spin of Mo(OMe)2: the quintet is lower in PBE0-D3(BJ) and r²SCAN-D4, by up to 0.38 eV. The relaxed Mo(OMe)2 is taken as the triplet in every method.", "ωB97M-V": 1.85, "PBE0-D3(BJ)": 2.06, "r²SCAN-D4": 2.12, "B2GP-PLYP-D3(BJ)": 1.88}], "agreement": {"margin": 0.05, "all methods": {"on_each_member's_sign": {"agree": 3, "disagree": 0}, "on_each_pair's_order": {"agree": 3, "disagree": 0}}, "PBE0-D3(BJ) against ωB97M-V": {"on_each_member's_sign": {"agree": 3, "disagree": 0}, "on_each_pair's_order": {"agree": 3, "disagree": 0}, "mean_difference": 0.143, "mean_absolute_difference_as_percent_of_the_mean_size": 6.7, "mean_absolute_difference_in_changes_between_members_as_percent_of_their_mean_size": 48.9}, "r²SCAN-D4 against ωB97M-V": {"on_each_member's_sign": {"agree": 3, "disagree": 0}, "on_each_pair's_order": {"agree": 3, "disagree": 0}, "mean_difference": 0.287, "mean_absolute_difference_as_percent_of_the_mean_size": 13.5, "mean_absolute_difference_in_changes_between_members_as_percent_of_their_mean_size": 100.0}, "B2GP-PLYP-D3(BJ) against ωB97M-V": {"on_each_member's_sign": {"agree": 3, "disagree": 0}, "on_each_pair's_order": {"agree": 3, "disagree": 0}, "mean_difference": 0.0433, "mean_absolute_difference_as_percent_of_the_mean_size": 2.0, "mean_absolute_difference_in_changes_between_members_as_percent_of_their_mean_size": 17.8}}}, {"quantity": "the threshold at 0 K of dissociative ionisation, in eV", "methods_and_checks": ["A threshold is the least energy that an electron has to bring for the parts at rest, with no barrier or resonance calculated, and a negative one means that the step gives out energy. Single points in PySCF, in a triple-zeta basis with diffuse functions (quadruple zeta for CCSD(T)), on ωB97X-D3(BJ) structures, with a shared spin–orbit shift and, unless the value is vertical, zero-point energy. A member may never have been made. Each ion has the lowest form that any start reached. Other isomers weren't searched for, and may lie lower. The check that follows covers only the members that are marked as within it. On 16 measured thresholds of dissociative ionisation (of halomethanes, three hydrides and three carbonyls), ωB97M-V is off by a mean of 0.25 eV (2.1%), which passes the limit of 3% that was set beforehand, as do its trends."], "members": [{"member": "e⁻ + TiCp(OMe)2 → Ti(OMe)2⁺ + Cp + 2 e⁻", "ωB97M-V": 10.37, "PBE0-D3(BJ)": 10.35, "r²SCAN-D4": 10.33, "B2GP-PLYP-D3(BJ)": 10.42}, {"member": "e⁻ + HfCp(OMe)2 → Hf(OMe)2⁺ + Cp + 2 e⁻", "ωB97M-V": 10.41, "PBE0-D3(BJ)": 10.26, "r²SCAN-D4": 10.25, "B2GP-PLYP-D3(BJ)": 10.38}], "agreement": {"margin": 0.05, "all methods": {"on_each_member's_sign": {"agree": 2, "disagree": 0}, "on_each_pair's_order": {"agree": 0, "disagree": 0, "too_close_to_tell": 1}}, "PBE0-D3(BJ) against ωB97M-V": {"on_each_member's_sign": {"agree": 2, "disagree": 0}, "on_each_pair's_order": {"agree": 0, "disagree": 0, "too_close_to_tell": 1}, "mean_difference": -0.085, "mean_absolute_difference_as_percent_of_the_mean_size": 0.8, "mean_absolute_difference_in_changes_between_members_as_percent_of_their_mean_size": null}, "r²SCAN-D4 against ωB97M-V": {"on_each_member's_sign": {"agree": 2, "disagree": 0}, "on_each_pair's_order": {"agree": 0, "disagree": 0, "too_close_to_tell": 1}, "mean_difference": -0.1, "mean_absolute_difference_as_percent_of_the_mean_size": 1.0, "mean_absolute_difference_in_changes_between_members_as_percent_of_their_mean_size": null}, "B2GP-PLYP-D3(BJ) against ωB97M-V": {"on_each_member's_sign": {"agree": 2, "disagree": 0}, "on_each_pair's_order": {"agree": 0, "disagree": 0, "too_close_to_tell": 1}, "mean_difference": 0.01, "mean_absolute_difference_as_percent_of_the_mean_size": 0.4, "mean_absolute_difference_in_changes_between_members_as_percent_of_their_mean_size": null}}}, {"quantity": "the threshold at 0 K of dissociative attachment, with the electron on what remains, in eV", "methods_and_checks": ["A threshold is the least energy that an electron has to bring for the parts at rest, with no barrier or resonance calculated, and a negative one means that the step gives out energy. Single points in PySCF, in a triple-zeta basis with diffuse functions (quadruple zeta for CCSD(T)), on ωB97X-D3(BJ) structures, with a shared spin–orbit shift and, unless the value is vertical, zero-point energy. A member may never have been made. Each ion has the lowest form that any start reached. Other isomers weren't searched for, and may lie lower. Thresholds of attachment aren't checked against measurements."], "members": [{"member": "e⁻ + TiCp(OMe)2 → Ti(OMe)2⁻ + Cp", "note": "In the reference determinant of B2GP-PLYP-D3(BJ), Ti(OMe)2⁻ is a mixture of spins (⟨S²⟩ is 1.08, against 0.75 for a pure doublet), which makes B2GP-PLYP-D3(BJ) less sure.", "ωB97M-V": 3.44, "PBE0-D3(BJ)": 3.58, "r²SCAN-D4": 3.65, "B2GP-PLYP-D3(BJ)": 3.7}, {"member": "e⁻ + HfCp(OMe)2 → Hf(OMe)2⁻ + Cp", "ωB97M-V": 3.98, "PBE0-D3(BJ)": 3.99, "r²SCAN-D4": 4.02, "B2GP-PLYP-D3(BJ)": 4.13}], "agreement": {"margin": 0.05, "all methods": {"on_each_member's_sign": {"agree": 2, "disagree": 0}, "on_each_pair's_order": {"agree": 1, "disagree": 0}}, "PBE0-D3(BJ) against ωB97M-V": {"on_each_member's_sign": {"agree": 2, "disagree": 0}, "on_each_pair's_order": {"agree": 1, "disagree": 0}, "mean_difference": 0.075, "mean_absolute_difference_as_percent_of_the_mean_size": 2.0, "mean_absolute_difference_in_changes_between_members_as_percent_of_their_mean_size": 24.1}, "r²SCAN-D4 against ωB97M-V": {"on_each_member's_sign": {"agree": 2, "disagree": 0}, "on_each_pair's_order": {"agree": 1, "disagree": 0}, "mean_difference": 0.125, "mean_absolute_difference_as_percent_of_the_mean_size": 3.4, "mean_absolute_difference_in_changes_between_members_as_percent_of_their_mean_size": 31.5}, "B2GP-PLYP-D3(BJ) against ωB97M-V": {"on_each_member's_sign": {"agree": 2, "disagree": 0}, "on_each_pair's_order": {"agree": 1, "disagree": 0}, "mean_difference": 0.205, "mean_absolute_difference_as_percent_of_the_mean_size": 5.5, "mean_absolute_difference_in_changes_between_members_as_percent_of_their_mean_size": 20.4}}}]}